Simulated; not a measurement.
{"formula": "Cr8P5", "space_group": "Amm2", "property": "relaxed structure and formation energy", "method": {"name": "r²SCAN", "program": "dft", "known_error": "On magnetic metals in our tests, it missed measured formation enthalpies by 0.08 eV per atom and volumes by 2% on average. Its competing phases and elements may have used any of our builds. Put on one zero, their energies agreed within 0.13 meV per atom in nine of ten, but about one magnetic run in fifty ended in another state."}, "notes": ["A learned potential took the relaxation's first steps, and DFT finished it. No distortion of lower symmetry was looked for, except any that an order of spins or orbitals brings, so the crystal may be unstable against one.", "The hull is built from a list of measured and predicted phases of these elements, in the same method. Most of those were relaxed by a learned potential and then loosely by DFT, which in a few left the potential's cell as it was.", "In our tests the cohesive energies of 22 transition metals missed by 0.4 eV per atom on average, and a compound carries its elements' errors in proportion.", "The states at the Fermi level are averaged over about 0.1 eV.", "A label such as Cr1 counts that element's sites, in the structure's order.", "The formation energy is relative to antiferromagnetic bcc Cr and black P (measured enthalpies usually start from red P or else from white P, which lies higher).", "Our list of phases has no other structure of this formula, so none was compared.", "r²SCAN puts the magnetic metals Cr, Fe and Co too low in energy beside many of their compounds, so one that has been made can seem unstable, most of all where that element is among its competing phases. In our tests, the formation energies of CoSb, Co₂P, Zr₂Co, HfCo₂, FeGe, FeSi and Cr₃Si lay about 0.1 to 0.2 eV per atom above measured ones, but those of Pt's alloys with Cr or Fe (CrPt₃, FePt, FePt₃ and Fe₃Pt) lay about as far below.", "r²SCAN can give a metal moments that are too large, or that the real one lacks, and can choose the wrong order.", "r²SCAN's large moments on Cr made several metals' volumes over 5% too large in our tests."], "values": {"formation_energy_eV_per_atom": -0.436, "energy_above_hull_meV_per_atom": 20, "cohesive_energy_eV_per_atom": 3.88, "band_gap_eV": 0.0, "states_at_fermi_level_per_eV_per_atom": 0.39, "unenhanced_sommerfeld_coefficient_mJ_per_K2_per_mol_of_atoms": 0.93, "density_g_per_cm3": 5.35, "volume_Å3_per_atom": 13.63, "magnetic_order": "antiferromagnetic", "kind_of_order_is_decided_in_this_method": true, "net_moment_μB_per_formula_unit": 0.0, "dimensions_of_bonding": 3, "is_polar": true, "nearest_neighbours_Å": {"Cr–P": 2.32}, "neighbours": {"Cr1": "4 P (2 at 2.32 and 2 at 2.33 Å) and 8 Cr (2 at 2.81, 4 at 2.84 and 2 at 2.88 Å)", "Cr2": "5 P (1 at 2.35 and 4 at 2.42 Å) and 6 Cr (2 at 2.88 and 4 at 3.02 Å) [CrP₅ square pyramid]", "Cr3": "5 P (1 at 2.38, 2 at 2.43 and 2 at 2.54 Å) and 7 Cr at 2.79 to 3.02 Å", "Cr4": "5 P (1 at 2.36, 2 at 2.39 and 2 at 2.46 Å) and 4 Cr (1 at 2.79, 2 at 2.89 and 1 at 2.94 Å)", "Cr5": "5 P at 2.48 to 2.77 Å and 6 Cr (2 at 2.83, 2 at 2.84 and 2 at 2.89 Å)", "P1": "9 Cr at 2.32 to 2.77 Å", "P2": "7 Cr at 2.33 to 2.48 Å", "P3": "8 Cr at 2.39 to 2.66 Å"}, "lowest_mixture_of_other_formulas": [{"formula": "Cr4P3", "space_group": "C2/m", "share_of_atoms": 0.538, "formation_energy_eV_per_atom": -0.501, "structure_is_by_analogy": true}, {"formula": "Cr2P", "space_group": "P-62m", "share_of_atoms": 0.462, "formation_energy_eV_per_atom": -0.406, "structure_is_from": "the Materials Project"}], "energy_above_that_mixture_meV_per_atom": 20}, "structure": {"cell": {"a": 3.422, "b": 16.615, "c": 6.235}, "sites": [["Cr", "2a", 0, 0, 0], ["Cr", "2b", 0.5, 0, 0.3718], ["Cr", "4d", 0, 0.1071, 0.6518], ["Cr", "4d", 0, 0.2343, 0.3594], ["Cr", "4e", 0.5, 0.1365, 1.0043], ["P", "2b", 0.5, 0, 0.7487], ["P", "4d", 0, 0.0963, 0.2712], ["P", "4e", 0.5, 0.2109, 0.6351]], "relaxed_in": "r²SCAN", "before_relaxation": {"source": "a guess, made by putting other elements into another crystal's structure, and relaxing or resizing it with learned potentials", "space_group": "Amm2", "cell": {"a": 3.17, "b": 16.425, "c": 6.153}, "sites": [["Cr", "2a", 0, 0, 0], ["Cr", "2b", 0.5, 0, 0.3649], ["Cr", "4d", 0, 0.1011, 0.6349], ["Cr", "4d", 0, 0.2351, 0.3225], ["Cr", "4e", 0.5, 0.1405, 0.9832], ["P", "2b", 0.5, 0, 0.7468], ["P", "4d", 0, 0.0994, 0.2604], ["P", "4e", 0.5, 0.2056, 0.6005]]}}, "notes_on_the_results": {"notes": ["Through its 4 to 5 P, each Cr shares a face with 0 to 1 Cr, edges with 8 to 10 Cr, and corners with 12 to 16 Cr (Cr–P–Cr 87 to 152°)."]}, "run_times": {"relaxation_and_ground_state": ["The learned potential PET-OMat, first guess at the structure, which DFT may not use (13 atoms): 10 s on 4 vCPUs (AMD EPYC).", "r²SCAN single point (13 atoms, 60 k-points, spin-polarised): 5.2 min on 4 vCPUs (AMD EPYC).", "r²SCAN single point, 4 runs (13 atoms, spin-polarised, light settings): from 97 s (320 k-points) to 3.6 min (288 k-points) on 16 vCPUs (AMD EPYC), summing to 11 min.", "r²SCAN relaxation, 11 runs (spin-polarised): from 17 s (13 atoms, 240 k-points, 2 steps) to 89 s (26 atoms, 120 k-points, 8 steps) on 16 vCPUs (AMD EPYC), summing to 10 min.", "r²SCAN single point (13 atoms, 280 k-points, light settings): 17 s on 4 vCPUs (AMD EPYC).", "r²SCAN single point, 91 runs (spin-polarised): from 9 s (13 atoms, 280 k-points, light settings) to 46 s (26 atoms, 270 k-points) on 16 vCPUs (AMD EPYC), summing to 33 min.", "r²SCAN single point with band energies (26 atoms, 264 k-points, bands at 138 k-points, spin-polarised): 1.7 min on 16 vCPUs (AMD EPYC).", "Together these used 15 vCPU-hours."]}}